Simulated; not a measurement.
{"formula": "TaCr3Pt12", "space_group": "P4/mmm", "property": "plasma frequency and Fermi velocity", "method": {"name": "r²SCAN", "program": "The DFT code and BoltzTraP2 26.3.1", "known_error": "In our tests on 28 metals, its plasma frequencies missed the measured ones by 13% in the median and were mostly too high, most of all in the magnets Fe and FeSn, at 1.7 and 2.6 times the measured."}, "notes": ["BoltzTraP2 interpolated the bands from 3750 irreducible k-points. The sums over the Fermi surface are at 300 K, without spin–orbit coupling. The plasma frequency is Drude's, unscreened. All electrons are taken to have one mean free path λ, which isn't calculated. Correlations that make electrons heavier are left out.", "These are the figures of the magnetic order that is given, and can change much with that order.", "The remaining notes are on the crystal's structure and ground state.", "r²SCAN puts the magnetic metals Cr, Fe and Co too low in energy beside many of their compounds, so one that has been made can seem unstable, most of all where that element is among its competing phases.", "r²SCAN can give a metal moments that are too large, or that the real one lacks, and can choose the wrong order."], "values": {"plasma_frequency_eV": 3.69, "rms_fermi_velocity_1e5_m_per_s": 2.72, "resistivity_times_mean_free_path_1e-16_ohm_m2": 11.8, "lowest_plasma_frequency_eV": 3.0, "highest_plasma_frequency_eV": 3.99, "resistivity_times_mean_free_path_along_best_axis_1e-16_ohm_m2": 10.1, "resistivity_times_mean_free_path_along_worst_axis_1e-16_ohm_m2": 17.8, "spin_polarisation_of_current_percent": 10}, "structure": {"cell": {"a": 3.922, "c": 15.654}, "sites": [["Ta", "1a", 0, 0, 0], ["Cr", "1b", 0, 0, 0.5], ["Cr", "2g", 0, 0, 0.2563], ["Pt", "1c", 0.5, 0.5, 0], ["Pt", "1d", 0.5, 0.5, 0.5], ["Pt", "2h", 0.5, 0.5, 0.251], ["Pt", "4i", 0, 0.5, 0.1245], ["Pt", "4i", 0, 0.5, 0.3769]], "relaxed_in": "r²SCAN", "starting_structure": "a guess, made by putting other elements into another crystal's structure, and relaxing or resizing it with learned potentials"}, "ground_state": {"method": "r²SCAN", "program": "dft", "energy_above_hull_meV_per_atom": 10, "magnetic_order": "ferromagnetic"}, "notes_on_the_results": {"notes": ["The plasma frequency is 3.99 eV in the ab plane and 3.00 along c, with a root mean square of 3.69.", "The resistivity times λ is 10.1 × 10⁻¹⁶ Ω m² in the ab plane and 17.8 along c, with a harmonic mean of 11.8.", "The mean plasma frequency is 2.73 eV for the majority spin and 2.47 eV for the minority spin, which add in squares. In these sums the two spins have 0.81 and 0.25 states per eV and atom, with root-mean-square velocities of 2.31 and 3.77 × 10⁵ m/s. With one relaxation time, the current's spin polarisation is 10%, in favour of the majority spin."]}, "run_times": {"this_property": ["r²SCAN single point with band energies, 35 runs (16 atoms, 1,152 k-points, spin-polarised): from 48 s (bands at 160 k-points) to 3.1 min (bands at 268 k-points) on 16 vCPUs, summing to 62 min.", "BoltzTraP2, band interpolation and Boltzmann transport, 5 runs (16 atoms): from 6 s (32 bands, 44 irreducible k-points) to 28 s (32 bands, 1,377 irreducible k-points) on 4 vCPUs (AMD EPYC), summing to 62 s.", "BoltzTraP2, band interpolation and Boltzmann transport (16 atoms, 32 bands, 3,750 irreducible k-points): 84 s on 32 vCPUs (AMD EPYC).", "Together these used 17 vCPU-hours."]}}